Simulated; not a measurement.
{"formula": "EuH2", "space_group": "P6_3/mmc", "property": "electric field gradients and quadrupole couplings", "method": {"name": "r²SCAN", "program": "dft", "known_error": "In our tests on 74 crystals, none a known magnet or with a U, 83 quadrupole couplings lay typically 10% from the measured ones, but small ones can be far off, and in four salts with nearly degenerate d orbitals Fe's Mössbauer splittings were mostly 1.6 to 3 times too large."}, "notes": ["The gradients are for atoms at rest. Vzz is the tensor's principal value of largest size. A coupling is the size of eQVzz/h, for the isotope's tabulated quadrupole moment Q (Stone, IAEA, INDC(NDS)-0833, 2021). A site's number counts its element's sites in the structure's order.", "Spin–orbit coupling is left out, which can move the gradients at and beside Eu. In our tests it moved some heavy elements' by next to nothing, and Bi's in Bi₂Se₃ by over half.", "We haven't compared a gradient at Eu with measurement, so the known error doesn't cover it.", "The gradients are those of the magnetic state, whose order, uneven filling of the orbitals or slight distortion can give a site a gradient or an asymmetry that the structure's symmetry forbids. Where it makes a site's atoms differ, the largest is given. An NQR line leaves out the hyperfine field of that order, which would split it.", "Our tests had no ²H.", "The remaining notes are on the crystal's structure and ground state.", "r²SCAN can make the volume of a compound of divalent Eu 5% too small.", "r²SCAN can choose the wrong magnetic order in a metal."], "caution": "The crystal's structure or ground state is in some doubt; see the notes after the results.", "structure": {"cell": {"a": 3.989, "c": 5.469}, "sites": [["Eu", "2c", "1/3", "2/3", 0.25], ["H", "2a", 0, 0, 0], ["H", "2d", "1/3", "2/3", 0.75]], "relaxed_in": "r²SCAN", "starting_structure": "a calculated one from the Open Quantum Materials Database"}, "values": {"sites": {"Eu": {"Vzz_1e21_V_per_m2": 17.6, "asymmetry": 0.0, "Vzz_axis": "along c", "isotope": "151Eu", "quadrupole_coupling_size_MHz": 383, "highest_NQR_line_MHz": 115}, "H1": {"Vzz_1e21_V_per_m2": -0.05, "asymmetry": 0.0, "isotope": "2H", "quadrupole_coupling_size_MHz": 0.0033, "highest_NQR_line_MHz": 0.0025}, "H2": {"Vzz_1e21_V_per_m2": -0.27, "asymmetry": 0.0, "isotope": "2H", "quadrupole_coupling_size_MHz": 0.018, "highest_NQR_line_MHz": 0.014}}}, "ground_state": {"method": "r²SCAN", "program": "dft", "energy_above_hull_meV_per_atom": 35, "magnetic_order": "ferromagnetic"}, "notes_on_the_results": {"notes": ["At H1 and H2, a coarser mesh of k-points may change the gradient by up to a quarter, or by 0.04 × 10²¹ V/m² where it is small.", "The remaining notes are on the crystal's structure and ground state.", "The crystal lies 35 meV per atom above another structure of this formula, a measured one (COD 1521434) in space group Pnma.", "r²SCAN puts europium's filled 4f states too high, which often closes a gap, and then makes its magnetic order unreliable. In that functional the crystal's electrons nearly fill whole bands, so the real one may well be a semiconductor."]}, "run_times": {"this_property": ["r²SCAN single point with electric field gradients (6 atoms, 6,615 k-points, spin-polarised): 29 s on 16 vCPUs (AMD EPYC).", "r²SCAN single point with electric field gradients (6 atoms, 3,072 k-points, spin-polarised): 54 s on 4 vCPUs (AMD EPYC).", "Together these used 11 vCPU-minutes."]}}